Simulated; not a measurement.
{"formula": "Ca2MnSbO6", "space_group": "P2_1/m", "property": "magnetic ordering temperature, exchange couplings and magnons", "method": {"name": "r²SCAN+U (U = 1.7 eV on Mn) fit to collinear orders' energies, with a classical Monte Carlo", "program": "The DFT code and UppASD 6.0.2", "known_error": "On oxides and fluorides with a U it was mostly too low, and came within a quarter of the measured ordering temperature for 7 of 9 in our first test but only 1 of 11 in a second, where it gave 0.1 to 2 times the measured one, and it was far too high for a ferromagnetic iodide."}, "notes": ["The couplings are from the energies of collinear orders, with the relaxed crystal held. 17 runs were made, in cells of up to 40 atoms. The k-meshes have 40 to 90 points.", "The magnons are from linear spin-wave theory without anisotropy.", "The Curie–Weiss temperature is much rougher than an ordering temperature, and can have the wrong sign where couplings compete.", "A coupling's neighbours are the number of such pairs that an atom of its first site has, on average.", "With the same couplings, quantum spins S would have mean-field and Curie–Weiss temperatures (S + 1)/S times as large as these classical ones.", "With a U the couplings and magnons may still be too strong. Classical spins order too low, which can hide that in the temperature.", "The values leave out spin–orbit coupling.", "The remaining notes are on the crystal's structure and ground state.", "A real form can lie above another if it is made at high pressure or temperature. DFT can also misrank two forms, as r²SCAN puts rutile above anatase, and hcp Co above bcc.", "In our tests on oxides, the gap in r²SCAN with a U missed measured ones by 0.5 eV on average, and was about as often too wide as too narrow.", "r²SCAN+U can choose the wrong magnetic order, or give one to a crystal that really has none."], "caution": "Some of these results are doubtful; see the notes after them.", "values": {"neel_temperature_K": 25, "mean_field_temperature_K": 38, "curie_weiss_temperature_K": 25, "model_keeps_the_order": true, "magnon_bandwidth_meV": 7.3, "fastest_magnon_speed_km_per_s": 1.3, "slowest_magnon_speed_km_per_s": 0.52, "mean_spins_with_what_they_induce_μB": {"Mn": 4.0}, "chief_couplings": [{"pair": "Mn–Mn", "distance_Å": 3.81, "neighbours": 2, "spins": "parallel", "J_meV": 2.51}, {"pair": "Mn–Mn", "distance_Å": 5.52, "neighbours": 2, "spins": "opposed", "J_meV": -0.9}, {"pair": "Mn–Mn", "distance_Å": 5.61, "neighbours": 2, "spins": "parallel", "J_meV": 0.64}, {"pair": "Mn–Mn", "distance_Å": 7.61, "neighbours": 2, "spins": "parallel", "J_meV": 0.92}, {"pair": "Mn–Mn", "distance_Å": 7.61, "neighbours": 2, "spins": "opposed", "J_meV": 0.11}]}, "structure": {"cell": {"a": 5.525, "b": 7.615, "c": 5.613, "beta": 93.94}, "sites": [["Ca", "2e", 0.0206, 0.25, 0.56], ["Ca", "2e", 0.5078, 0.25, 0.0389], ["Mn", "2a", 0, 0, 0], ["Sb", "2d", 0.5, 0, 0.5], ["O", "2e", 0.6018, 0.25, 0.4626], ["O", "2e", 0.9193, 0.25, 0.9653], ["O", "4f", 0.198, 0.0474, 0.2965], ["O", "4f", 0.3199, 0.0497, 0.7787]], "relaxed_in": "r²SCAN+U (U = 1.7 eV on Mn)", "starting_structure": "a calculated one from the Materials Project"}, "ground_state": {"method": "r²SCAN+U", "program": "dft", "energy_above_hull_meV_per_atom": 14, "magnetic_order": "antiferromagnetic"}, "notes_on_the_results": {"notes": ["They are fitted to E = −Σ J e·e over pairs of unit vectors, so a positive J favours parallel spins. There are 7 couplings, out to 7.6 Å, which take in those of longer bonds. Of the couplings, 2 are too small to tell from none, and taken as none. The fit misses the energies by 0.10 meV per spin, where those energies span 8.2 meV per spin. So large a misfit could hide weak couplings that matter, so the results are rough.", "All of one atom's couplings add up to: Mn +9.73 meV. In such a sum each counts as positive where it favours this order. In the model, parallel spins lie 1.6 meV per spin above this order, with the structure held.", "In the model this order is stable against every small turn, so no spiral, canting or other order lies lower.", "The remaining notes are on the crystal's structure and ground state.", "Another structure of this formula, one from the Materials Project in space group P-1, lies 13 meV per atom below the crystal."]}, "run_times": {"this_property": ["r²SCAN+U single point, 17 runs (spin-polarised): from 17 s (20 atoms, 90 k-points) to 72 s (40 atoms, 40 k-points) on 16 vCPUs, summing to 12 min.", "UppASD, classical Heisenberg Monte Carlo temperature scan with the model's ground state and spin waves (4 spins and 20 couplings per cell, supercells of some thousands of spins): 19 s on 16 vCPUs (AMD EPYC).", "Together these used 3.2 vCPU-hours."]}}